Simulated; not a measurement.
{"material": "amorphous SiO₂/largely crystalline HfO₂ with an oxide layer of 50% Mg and 50% Sc", "family": "dipole layers between amorphous silica and largely crystalline hafnia", "design": {"dopant": "Sc", "codopant": "Mg", "share": 50}, "added_cations_1e14_per_cm2": {"Mg": 3.63, "Sc": 3.63}, "method": "Learned potentials made this structure. NEP89 quenched the two films, and PET-MAD relaxed them, and then, with every mass set to 25 u, melted the middle of the stack at 5000 K, held it at 3200 K for 4.5 ps, cooled it to 1400 K in 9 ps and then to 100 K, and relaxed it. r²SCAN at 500 eV (PAW, Γ point, dipole correction) then relaxed it for up to 12 steps, towards 0.12 eV/Å. Atoms tagged 0 stayed where the potentials put them, and those tagged 2 moved as one body. The undoped stacks' and crystalline oxides' values were calculated beforehand in the DFT code, with the same PAW files. A threshold shift is the vacuum step of a blank, which is the same stack with a layer of HfO₂, less this stack's.", "check_against_measurements": "This method missed its check: for six elements, differences between mean shifts were 0.32 V off, where 0.25 was allowed and predicting no change gives 0.44. That supports a large change's direction, and not its size. The other quantities are unchecked. Measured with Sc alone, in other stacks: −0.05 V for a whole film of its oxide, with fixed charge taken out (Adachi et al., ECS Transactions 11(4), 157, 2007).", "limits": "There is no silicon channel, gate metal or fixed charge, and the layer was put at the interface by hand. The potentials have no explicit long-range electrostatics. PET-MAD's energies favour large dipoles more than r²SCAN's do, so it probably exaggerates differences between layers. The slab's free faces can set its gap. The melt's height is fixed by an assumed volume for each oxide, which the added thickness mostly repeats.", "note": "This is one small glass. Its step scatters from glass to glass by 0.6 to 1.2 V, depending on the layer, so only the mean of many is a prediction. A state's shares are as the DFT code divides it among the atoms, and another division would give other shares.", "zero_of_the_shifts": "The blank only adds HfO₂ to HfO₂, which should shift nothing, yet its vacuum step lies 0.26 ± 0.05 V from that of the stack with no layer, for an unknown cause. So the zero of these shifts is unsure by about that much, and those from the blank were mostly more negative than the measured ones.", "threshold_shift_of_all_cells_V": {"mean": -0.277, "standard_error": 0.072, "cells": 128, "mean_from_the_stack_with_no_layer": -0.012}, "r2SCAN": {"vacuum_step_hafnia_less_silica_eV": -1.81, "slab_gap_eV": 4.425, "highest_filled_state_shares": {"O": 0.95, "Si": 0.03, "Hf": 0.0, "Mg": 0.0, "Sc": 0.02}, "lowest_empty_state_shares": {"O": 0.4, "Si": 0.0, "Hf": 0.6, "Mg": 0.0, "Sc": 0.0}, "threshold_shift_V": 1.062, "largest_force_left_eV_per_angstrom": 1.101, "dopants": {"Mg": {"effective_coordination_number": 4.35, "oxygen_bond_angstrom": 2.04, "share_of_its_oxygens_on_Si": 0.5, "share_of_its_oxygens_on_Hf": 0.56}, "Sc": {"effective_coordination_number": 4.67, "oxygen_bond_angstrom": 2.056, "share_of_its_oxygens_on_Si": 0.72, "share_of_its_oxygens_on_Hf": 0.39}}, "Si_O_Si_bridges": 40, "oxygens_on_one_Si": 16, "O_O_bonds": 0}, "structure_from_the_learned_potentials": {"cell_angstrom": [10.5, 10.5, 28.0], "elements": "O Si Si O Si Si O O O O O O O O Si Si O Si O O Si O Si O O O O O O O O O Si Si Si Si O Si O O O O O O O O O Si Si Si O O Si O Si Si Si O O Si O Si O O O O O O O O Si O O O O Hf O Hf Hf O O Hf O O Hf O O O O O O O O O Hf O O O O Hf Hf O Hf Hf Hf O O Hf O Hf O O Hf Hf Hf O Hf O Hf Hf O Hf O O O O O O O O O O O O Hf O O Hf O O Hf Hf O O O Mg O O O O Sc Sc O O Mg Sc Mg O O O Mg Sc", "tags": "001111010100100111101010100001111000001110011111100001000101111000001001212112212111211222221112121212211222212222211212111111122121111222211212111111111111111111", "positions_angstrom": [[3.792, 8.636, 7.595], [7.759, 6.128, 5.862], [9.652, 1.069, 9.291], [7.514, 7.269, 13.035], [0.046, 8.722, 8.877], [2.138, 9.582, 11.053], [2.529, 9.743, 5.666], [4.204, 5.182, 9.845], [0.84, 8.974, 7.469], [9.715, 7.334, 8.942], [9.82, 1.981, 7.997], [0.315, 0.647, 5.977], [0.987, 8.825, 10.197], [5.934, 2.507, 5.571], [5.158, 8.145, 8.336], [8.184, 1.682, 11.786], [7.526, 7.346, 15.49], [3.182, 1.14, 9.025], [7.245, 0.897, 12.76], [5.305, 6.587, 7.954], [0.72, 3.699, 13.84], [7.894, 6.068, 7.473], [4.999, 5.187, 11.279], [7.062, 10.428, 5.526], [6.666, 3.25, 9.308], [6.581, 5.103, 5.414], [7.075, 1.338, 7.723], [5.059, 8.904, 5.288], [7.426, 7.683, 5.453], [5.225, 8.341, 9.918], [1.594, 0.285, 12.073], [5.777, 1.228, 10.497], [7.508, 4.142, 10.308], [0.003, 4.905, 6.0], [1.467, 10.311, 6.75], [2.9, 5.617, 5.795], [6.392, 8.9, 7.593], [5.436, 4.038, 5.879], [4.768, 3.783, 12.056], [4.749, 6.417, 12.318], [7.561, 1.933, 15.079], [0.161, 3.307, 5.847], [8.515, 2.015, 5.674], [6.619, 5.324, 10.956], [9.685, 1.406, 12.512], [8.015, 3.344, 11.688], [3.016, 2.322, 10.098], [8.321, 8.107, 14.204], [6.068, 1.731, 8.973], [7.073, 1.446, 6.105], [10.377, 5.223, 7.599], [4.625, 1.343, 8.303], [3.629, 8.592, 5.959], [8.799, 4.89, 9.686], [6.535, 8.962, 5.954], [9.963, 1.967, 6.377], [4.356, 5.309, 8.218], [1.272, 2.936, 12.47], [9.2, 5.596, 5.279], [0.687, 1.591, 11.796], [2.951, 8.589, 11.976], [3.139, 4.916, 15.456], [9.558, 10.002, 8.964], [1.372, 5.433, 5.327], [4.016, 4.548, 5.208], [2.956, 5.472, 7.42], [5.168, 4.098, 7.494], [2.117, 0.875, 7.824], [10.074, 4.824, 13.52], [3.246, 7.139, 5.387], [9.157, 5.873, 8.452], [0.396, 6.116, 18.441], [4.2, 7.332, 22.792], [3.17, 10.321, 10.028], [0.702, 10.146, 22.748], [5.829, 10.4, 18.575], [0.538, 1.018, 18.665], [0.702, 3.526, 21.258], [4.202, 8.778, 21.27], [5.411, 8.994, 13.776], [5.954, 4.941, 20.776], [2.242, 5.035, 18.713], [7.589, 8.997, 19.116], [4.264, 9.026, 19.058], [4.201, 3.526, 21.26], [0.745, 9.08, 19.154], [5.885, 9.054, 16.996], [5.954, 10.191, 20.786], [0.701, 4.892, 22.732], [7.699, 10.146, 22.747], [7.704, 4.893, 22.733], [2.452, 4.94, 20.777], [7.708, 3.648, 19.182], [8.049, 9.712, 14.531], [9.47, 10.276, 18.554], [7.699, 2.088, 22.788], [9.447, 8.577, 17.303], [7.699, 7.333, 22.791], [4.252, 1.157, 18.805], [5.95, 6.188, 22.362], [6.115, 4.905, 18.661], [4.199, 2.086, 22.791], [0.702, 8.78, 21.273], [9.482, 4.704, 18.68], [7.727, 2.334, 17.056], [2.452, 2.412, 20.975], [9.452, 7.665, 20.981], [7.701, 8.779, 21.271], [9.45, 10.192, 20.791], [4.1, 7.922, 17.253], [5.95, 7.665, 20.98], [2.451, 10.192, 20.788], [9.45, 6.187, 22.363], [9.45, 0.945, 22.372], [2.451, 6.188, 22.362], [2.475, 4.367, 16.857], [7.499, 7.76, 17.467], [0.701, 2.088, 22.787], [6.107, 0.256, 14.427], [5.951, 0.941, 22.369], [1.957, 4.76, 14.286], [0.895, 7.789, 17.423], [5.614, 6.646, 17.839], [2.438, 1.588, 17.075], [9.379, 3.484, 17.117], [4.137, 3.625, 15.279], [9.426, 0.84, 16.654], [9.45, 2.413, 20.977], [4.205, 10.144, 22.744], [6.114, 3.607, 17.16], [4.202, 4.892, 22.733], [4.167, 4.0, 18.942], [2.792, 6.875, 18.278], [0.756, 3.7, 19.155], [2.356, 0.128, 18.612], [9.452, 4.94, 20.775], [5.949, 2.413, 20.976], [7.7, 3.527, 21.258], [2.452, 7.666, 20.98], [2.47, 9.23, 17.097], [4.184, 2.509, 17.132], [2.451, 0.943, 22.37], [7.624, 0.948, 18.512], [0.701, 7.332, 22.792], [5.544, 1.08, 16.508], [0.587, 6.475, 14.176], [8.345, 1.296, 10.223], [4.815, 1.457, 13.542], [0.306, 2.523, 14.878], [1.354, 6.902, 15.827], [5.853, 6.633, 14.222], [4.28, 1.897, 11.587], [0.381, 1.575, 10.221], [4.038, 6.31, 15.512], [8.18, 5.254, 13.005], [4.864, 8.383, 11.842], [5.496, 3.333, 13.925], [9.868, 7.89, 14.023], [6.602, 4.891, 14.052], [7.973, 6.029, 18.33], [0.53, 2.222, 16.947], [9.216, 0.946, 14.673]]}, "structure_after_r2SCAN": {"cell_angstrom": [10.5, 10.5, 28.0], "elements": "O Si Si O Si Si O O O O O O O O Si Si O Si O O Si O Si O O O O O O O O O Si Si Si Si O Si O O O O O O O O O Si Si Si O O Si O Si Si Si O O Si O Si O O O O O O O O Si O O O O Hf O Hf Hf O O Hf O O Hf O O O O O O O O O Hf O O O O Hf Hf O Hf Hf Hf O O Hf O Hf O O Hf Hf Hf O Hf O Hf Hf O Hf O O O O O O O O O O O O Hf O O Hf O O Hf Hf O O O Mg O O O O Sc Sc O O Mg Sc Mg O O O Mg Sc", "tags": "001111010100100111101010100001111000001110011111100001000101111000001001212112212111211222221112121212211222212222211212111111122121111222211212111111111111111111", "positions_angstrom": [[3.792, 8.636, 7.595], [7.759, 6.128, 5.862], [9.551, 0.995, 9.216], [7.383, 7.34, 13.071], [-0.004, 8.736, 8.836], [2.035, 9.677, 11.075], [2.529, 9.743, 5.666], [4.209, 5.117, 9.826], [0.84, 8.974, 7.469], [9.731, 7.32, 8.959], [9.82, 1.981, 7.997], [0.315, 0.647, 5.977], [0.889, 8.986, 10.168], [5.934, 2.507, 5.571], [5.158, 8.145, 8.336], [7.865, 1.532, 11.617], [6.965, 7.272, 15.508], [3.161, 1.205, 9.012], [7.044, 0.875, 12.797], [5.305, 6.587, 7.954], [0.167, 3.797, 13.672], [7.894, 6.068, 7.473], [4.933, 5.065, 11.286], [7.062, 10.428, 5.526], [6.672, 3.299, 9.215], [6.581, 5.103, 5.414], [7.075, 1.338, 7.723], [5.059, 8.904, 5.288], [7.426, 7.683, 5.453], [5.185, 8.369, 9.911], [1.478, 0.344, 12.134], [5.834, 1.339, 10.521], [7.493, 4.118, 10.287], [0.003, 4.905, 6.0], [1.467, 10.311, 6.75], [2.9, 5.617, 5.795], [6.392, 8.9, 7.593], [5.436, 4.038, 5.879], [4.663, 3.665, 12.054], [4.603, 6.348, 12.22], [6.729, 2.012, 14.978], [0.161, 3.307, 5.847], [8.515, 2.015, 5.674], [6.58, 5.238, 11.047], [9.389, 1.182, 12.415], [7.923, 3.195, 11.582], [2.983, 2.423, 10.028], [7.935, 8.113, 14.421], [6.073, 1.771, 8.955], [7.073, 1.446, 6.105], [10.377, 5.223, 7.599], [4.625, 1.343, 8.303], [3.629, 8.592, 5.959], [8.768, 4.922, 9.708], [6.535, 8.962, 5.954], [9.963, 1.967, 6.377], [4.356, 5.309, 8.218], [0.787, 2.965, 12.396], [9.2, 5.596, 5.279], [0.39, 1.508, 11.813], [2.78, 8.576, 11.929], [2.754, 4.789, 15.15], [9.441, 9.955, 8.78], [1.372, 5.433, 5.327], [4.016, 4.548, 5.208], [2.956, 5.472, 7.42], [5.168, 4.098, 7.494], [2.117, 0.875, 7.824], [9.675, 5.04, 13.323], [3.246, 7.139, 5.387], [9.157, 5.873, 8.452], [-0.406, 6.185, 17.65], [3.384, 7.455, 22.528], [3.157, 10.459, 10.15], [-0.114, 10.269, 22.483], [4.96, 10.483, 18.352], [-0.263, 1.12, 18.527], [-0.114, 3.649, 20.993], [3.386, 8.901, 21.006], [5.023, 8.778, 13.761], [5.138, 5.064, 20.511], [1.477, 5.198, 18.414], [6.715, 9.146, 18.896], [3.424, 9.194, 18.782], [3.385, 3.648, 20.995], [-0.037, 9.092, 18.837], [5.021, 9.188, 16.589], [5.138, 10.314, 20.521], [-0.115, 5.015, 22.468], [6.883, 10.268, 22.482], [6.888, 5.016, 22.468], [1.636, 5.063, 20.512], [6.913, 3.779, 18.902], [7.493, 9.708, 14.636], [8.629, 10.43, 18.33], [6.883, 2.211, 22.524], [8.575, 8.742, 17.149], [6.883, 7.456, 22.527], [3.44, 1.328, 18.66], [5.135, 6.311, 22.098], [5.288, 5.08, 18.426], [3.384, 2.209, 22.526], [-0.114, 8.903, 21.008], [8.678, 4.92, 18.381], [6.928, 2.474, 16.96], [1.636, 2.534, 20.711], [8.636, 7.788, 20.716], [6.885, 8.902, 21.007], [8.634, 10.315, 20.526], [3.062, 7.928, 16.759], [5.135, 7.788, 20.715], [1.635, 10.315, 20.524], [8.635, 6.31, 22.098], [8.634, 1.067, 22.107], [1.635, 6.31, 22.098], [2.109, 4.478, 16.633], [6.562, 7.881, 17.341], [-0.115, 2.211, 22.523], [5.483, 0.014, 14.641], [5.135, 1.064, 22.105], [1.447, 4.814, 14.147], [0.023, 8.048, 17.003], [4.729, 6.794, 17.562], [1.623, 1.795, 16.933], [8.568, 3.64, 16.897], [3.576, 3.413, 14.959], [8.645, 1.018, 16.49], [8.634, 2.536, 20.712], [3.389, 10.267, 22.48], [5.29, 3.76, 16.956], [3.386, 5.014, 22.468], [3.36, 4.122, 18.784], [1.937, 7.066, 18.108], [-0.052, 3.933, 18.881], [1.578, 0.27, 18.418], [8.636, 5.063, 20.511], [5.134, 2.535, 20.712], [6.884, 3.65, 20.994], [1.636, 7.789, 20.716], [1.642, 9.48, 16.865], [3.398, 2.641, 17.035], [1.635, 1.066, 22.106], [6.833, 1.065, 18.365], [-0.115, 7.455, 22.527], [4.814, 1.179, 16.478], [0.371, 6.583, 14.164], [8.202, 1.147, 10.084], [4.443, 1.179, 13.463], [-0.412, 2.71, 14.722], [1.463, 7.34, 15.657], [5.456, 6.551, 14.177], [4.15, 1.795, 11.544], [0.249, 1.419, 10.214], [3.64, 6.152, 15.153], [7.797, 5.36, 12.918], [4.694, 8.316, 11.797], [5.302, 3.137, 13.971], [9.534, 7.915, 14.78], [6.277, 4.847, 13.998], [7.096, 6.226, 18.3], [-0.3, 2.334, 16.788], [8.45, 1.116, 14.445]]}, "run_times": ["melt and quench of 2 cells with the learned potential PET-MAD, 64 runs (162 atoms): 2,001 to 4,975 s each on 4 vCPUs (AMD EPYC, Intel Xeon).", "r²SCAN relaxation, 128 runs (162 atoms): 108 to 693 s each on 16 vCPUs (AMD EPYC, Intel Xeon).", "HSE06 single point, 4 runs (162 atoms): 415 to 692 s each on 16 vCPUs (AMD EPYC)."]}